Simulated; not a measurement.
{"series": "Ta in the voids of amorphous Ta–N", "what_changes": "the share of N", "about": "These values are gathered from the members' own records, and the series may have further members that aren't given here. A pair of members is compared in the methods that have both. The methods disagree on it if two put it in opposite orders, each by more than any stated margin, and it's otherwise too close to tell if one is within that margin. Signs are counted likewise. A percentage is null where the mean size is within the margin. Agreement between methods doesn't show that they're right.", "quantities": [{"quantity": "the mean solution energy of an extra atom that was put into a void, against its element, in eV", "methods_and_checks": ["Plane-wave PAW DFT, on paths that a learned potential proposed, in cells of 100 to 120 atoms that learned potentials quenched. The other methods are single points on them, and PBEsol's and RPBE's are scaled to their own volumes. This missed its check. It rests on three loose measurements of Cu's activation energy, with a mark of 25% on average. The last probably includes the energy of solution, and our mean top over the element is 58% under it. We found no value that we could use for amorphous Ta–N, Ta–Si–N, Ti–Si–N, W–N or a carbide. In 32 scored cases in metallic glasses the same barrier was on average 53% off, and too low in all. So these single hops' barriers and rates shouldn't be taken for those of long-range diffusion. No solution energy was checked. Sites differ, so in nitrides and carbides a case's mean solution energy has a standard error of about 0.24 eV (34% of its typical size), and its mean barrier one of 0.23 eV (18%). In other hosts those are 0.16 eV (26%) and 0.18 eV (16%)."], "members": [{"member": "amorphous Ta₄N", "note": "In 1 of 6 places it took a host atom's site. Its record has doubts on 1 of 6 places.", "PBEsol": 0.13, "RPBE": 0.24}, {"member": "amorphous Ta₂N", "note": "In 1 of 6 places it took a host atom's site. Its record has doubts on 5 of 6 places.", "r²SCAN": 0.14, "PBEsol": -0.08, "RPBE": 0.25}, {"member": "amorphous TaN", "note": "Its record has doubts on 1 of 6 places.", "r²SCAN": 0.27, "PBEsol": -0.21, "RPBE": 0.49}, {"member": "amorphous Ta₄N₅"}]}, {"quantity": "the mean barrier of the lowest single hop that was found from where it came to rest, in eV", "methods_and_checks": ["Plane-wave PAW DFT, on paths that a learned potential proposed, in cells of 100 to 120 atoms that learned potentials quenched. The other methods are single points on them, and PBEsol's and RPBE's are scaled to their own volumes. This missed its check. It rests on three loose measurements of Cu's activation energy, with a mark of 25% on average. The last probably includes the energy of solution, and our mean top over the element is 58% under it. We found no value that we could use for amorphous Ta–N, Ta–Si–N, Ti–Si–N, W–N or a carbide. In 32 scored cases in metallic glasses the same barrier was on average 53% off, and too low in all. So these single hops' barriers and rates shouldn't be taken for those of long-range diffusion. No solution energy was checked. Sites differ, so in nitrides and carbides a case's mean solution energy has a standard error of about 0.24 eV (34% of its typical size), and its mean barrier one of 0.23 eV (18%). In other hosts those are 0.16 eV (26%) and 0.18 eV (16%)."], "members": [{"member": "amorphous Ta₄N", "note": "In 1 of 6 places it took a host atom's site. Its record has doubts on 1 of 6 places.", "r²SCAN": 2.39, "PBEsol": 2.31, "RPBE": 2.21}, {"member": "amorphous Ta₂N", "note": "In 1 of 6 places it took a host atom's site. Its record has doubts on 5 of 6 places.", "r²SCAN": 1.95, "PBEsol": 2.01, "RPBE": 1.69}, {"member": "amorphous TaN", "note": "Its record has doubts on 1 of 6 places.", "r²SCAN": 1.6, "PBEsol": 1.6, "RPBE": 1.43}, {"member": "amorphous Ta₄N₅", "note": "In 1 of 6 places it took a host atom's site. Its record has doubts on 2 of 6 places.", "r²SCAN": 1.53, "PBEsol": 1.4, "RPBE": 1.29}], "agreement": {"margin": 0.05, "all methods": {"on_each_member's_sign": {"agree": 4, "disagree": 0}, "on_each_pair's_order": {"agree": 6, "disagree": 0}}, "PBEsol against r²SCAN": {"on_each_member's_sign": {"agree": 4, "disagree": 0}, "on_each_pair's_order": {"agree": 6, "disagree": 0}, "mean_difference": -0.0375, "mean_absolute_difference_as_percent_of_the_mean_size": 3.6, "mean_absolute_difference_in_changes_between_members_as_percent_of_their_mean_size": 22.2}, "RPBE against r²SCAN": {"on_each_member's_sign": {"agree": 4, "disagree": 0}, "on_each_pair's_order": {"agree": 6, "disagree": 0}, "mean_difference": -0.213, "mean_absolute_difference_as_percent_of_the_mean_size": 11.4, "mean_absolute_difference_in_changes_between_members_as_percent_of_their_mean_size": 11.3}}}, {"quantity": "the mean energy at that hop's top, against the guest's element, in eV", "methods_and_checks": ["Plane-wave PAW DFT, on paths that a learned potential proposed, in cells of 100 to 120 atoms that learned potentials quenched. The other methods are single points on them, and PBEsol's and RPBE's are scaled to their own volumes. This missed its check. It rests on three loose measurements of Cu's activation energy, with a mark of 25% on average. The last probably includes the energy of solution, and our mean top over the element is 58% under it. We found no value that we could use for amorphous Ta–N, Ta–Si–N, Ti–Si–N, W–N or a carbide. In 32 scored cases in metallic glasses the same barrier was on average 53% off, and too low in all. So these single hops' barriers and rates shouldn't be taken for those of long-range diffusion. No solution energy was checked. Sites differ, so in nitrides and carbides a case's mean solution energy has a standard error of about 0.24 eV (34% of its typical size), and its mean barrier one of 0.23 eV (18%). In other hosts those are 0.16 eV (26%) and 0.18 eV (16%)."], "members": [{"member": "amorphous Ta₄N", "note": "In 1 of 6 places it took a host atom's site. Its record has doubts on 1 of 6 places.", "r²SCAN": 2.58, "PBEsol": 2.45, "RPBE": 2.44}, {"member": "amorphous Ta₂N", "note": "In 1 of 6 places it took a host atom's site. Its record has doubts on 5 of 6 places.", "r²SCAN": 2.1, "PBEsol": 1.93, "RPBE": 1.93}, {"member": "amorphous TaN", "note": "Its record has doubts on 1 of 6 places.", "r²SCAN": 1.88, "PBEsol": 1.39, "RPBE": 1.92}, {"member": "amorphous Ta₄N₅"}]}]}